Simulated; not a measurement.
{"formula": "Rb2UNbO6", "space_group": "Fm-3m", "property": "relaxed structure and formation energy", "method": {"name": "r²SCAN+U (U = 1 eV on uranium)", "program": "dft", "known_error": "On oxides and halides of Ce and uranium in our tests, it missed measured formation enthalpies by 0.04 eV per atom on average."}, "notes": ["A learned potential took the relaxation's first steps, and DFT finished it. No distortion of lower symmetry was looked for, except any that an order of spins or orbitals brings, so the crystal may be unstable against one.", "The values with spin–orbit coupling rest on a further run, with no atom moved and the spins started along c. All the others leave it out.", "The hull is built from a list of measured and predicted phases of these elements, in the same method. Most of those were relaxed by a learned potential and then loosely by DFT, which in a few left the potential's cell as it was.", "The energies of the metals with a U, and of O₂, F₂ and Cl₂, each have a shift that is fitted to measured formation enthalpies.", "The formation energy is relative to bcc Rb, uranium's fitted energy, bcc Nb and O₂'s fitted energy.", "Our list of phases has no other structure of this formula, so none was compared.", "The moments on uranium are the spins alone, without the orbital moment, which opposes the spin and is usually as large or larger. The real moments on uranium, and their order, may be quite different, or they may vanish.", "Uranium has no stable isotope, so this crystal is radioactive.", "Its gap is called direct or indirect in the zone of the magnetic cell, which is twice as large as the crystal's primitive cell and folds its bands.", "The formation energy isn't corrected for spin–orbit coupling.", "In our tests on UO₂, CeO₂ and CeF₃, the gap in r²SCAN+U was about 1 to 3 eV too narrow (against the measured gaps in Chen and Kaltsoyannis, J. Phys. Chem. C 126, 11426, 2022; Lukens et al., Chemical Science, 2023; and Itoh et al., Journal of Luminescence, 2009).", "With spin–orbit coupling a gap in r²SCAN+U is usually too narrow, so it needn't be nearer the real one than the gap without.", "r²SCAN+U can choose the wrong magnetic order, or give one to a crystal that really has none."], "caution": "Some of these results are doubtful; see the notes after them.", "values": {"formation_energy_eV_per_atom": -2.96, "energy_above_hull_meV_per_atom": 27, "band_gap_eV": 2.36, "gap_is_direct": true, "least_direct_gap_eV": 2.36, "density_g_per_cm3": 6.76, "volume_Å3_per_atom": 14.69, "magnetic_order": "antiferromagnetic", "kind_of_order_is_decided_in_this_method": true, "net_moment_μB_per_formula_unit": 0.0, "band_gap_with_spin_orbit_eV": 2.1, "dimensions_of_bonding": 3, "is_polar": false, "nearest_neighbours_Å": {"Nb–O": 2.01, "U–O": 2.18, "Rb–O": 2.96}, "neighbours": {"Rb": "12 O at 2.96 Å [RbO₁₂ cuboctahedron]", "U": "6 O at 2.18 Å [UO₆ octahedron]", "Nb": "6 O at 2.01 Å [NbO₆ octahedron]", "O": "1 Nb at 2.01 Å, 1 U at 2.18 Å and 4 Rb at 2.96 Å"}, "shortest_distances_of_other_pairs_Å": {"Rb–U": 3.63, "Rb–Nb": 3.63}, "lowest_mixture_of_other_formulas": [{"formula": "RbNbO3", "space_group": "P-1", "share_of_atoms": 0.5, "formation_energy_eV_per_atom": -2.817, "structure_is_from": "the Materials Project"}, {"formula": "RbUO3", "space_group": "Pm-3m", "share_of_atoms": 0.5, "formation_energy_eV_per_atom": -3.158, "structure_is_from": "the Materials Project"}], "energy_above_that_mixture_meV_per_atom": 27}, "structure": {"cell": {"a": 8.375}, "sites": [["Rb", "8c", 0.25, 0.25, 0.25], ["U", "4a", 0, 0, 0], ["Nb", "4b", 0.5, 0.5, 0.5], ["O", "24e", 0.2599, 0, 0]], "relaxed_in": "r²SCAN+U (U = 1 eV on uranium)", "before_relaxation": {"source": "a calculated one from the Alexandria database", "space_group": "Fm-3m", "cell": {"a": 8.461}, "sites": [["Rb", "8c", 0.25, 0.25, 0.25], ["U", "4a", 0, 0, 0], ["Nb", "4b", 0.5, 0.5, 0.5], ["O", "24e", 0.2585, 0, 0]]}}, "notes_on_the_results": {"notes": ["Through its 6 O, U shares corners with 6 Nb. Through its 6 O, Nb shares corners with 6 U. That count leaves out Rb.", "Occupations of the f shells' natural orbitals, out of 1 for each spin, with U = 1 eV on uranium: U, majority 1.00, 0.21 × 3, 0.08 × 3 and minority 0.16 × 3, 0.08 × 3, 0.00. These 5f orbitals are found without spin–orbit coupling, which would mix them, so the real states are combinations of them.", "The electrons with a U may settle in several states, and this is the lowest that a search found in this cell."]}, "run_times": {"relaxation_and_ground_state": ["The learned potential PET-OMat, first guess at the structure, which DFT may not use (10 atoms): 8 s on 4 vCPUs (AMD EPYC).", "r²SCAN+U single point, 10 runs: from 6 s (10 atoms, 4×4×4 k-mesh, light settings) to 32 s (10 atoms, 8×8×8 k-mesh, spin-polarised) on 4 vCPUs (Intel Xeon), summing to 3.0 min.", "r²SCAN+U single point (20 atoms, 256 k-points, spin-polarised): 37 s on 16 vCPUs (Intel Xeon).", "r²SCAN+U search for the lowest filling of the orbitals, 2 runs (16 k-points, spin-polarised, light settings): 19 s (20 atoms) and 36 s (10 atoms) on 4 vCPUs (Intel Xeon).", "r²SCAN+U relaxation (10 atoms, 4×4×4 k-mesh, spin-polarised, 5 steps): 42 s on 4 vCPUs (Intel Xeon).", "r²SCAN+U single point with band energies, 2 runs (20 atoms, 256 k-points, spin-polarised): 37 s (bands at 40 k-points) and 52 s (bands at 28 k-points) on 16 vCPUs (Intel Xeon).", "r²SCAN+U single point with band energies (20 atoms, 25 k-points, bands at 9 k-points, spin-polarised): 36 s on 4 vCPUs (Intel Xeon).", "r²SCAN+U+SOC single point with band energies, 2 runs (20 atoms, 25 k-points): 1.7 min (bands at 9 k-points) and 6.3 min (with a search for the band edges over many further k-points) on 16 vCPUs.", "Together these used 3.1 vCPU-hours."]}}